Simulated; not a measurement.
{"formula": "CaLaAl3O7", "space_group": "Cmm2", "property": "dielectric response", "method": {"name": "r²SCAN perturbation theory, at 0 K", "program": "dft", "known_error": "In our tests against measurements, in r²SCAN, electronic permittivities of main-group and closed-shell compounds were typically 4% too high (65 crystals), and static ones under 20 were 4% off (85, mostly measured at room temperature)."}, "notes": ["The indices and the reflectance, at normal incidence, hold well below the gap and above the vibrations, and the polarisability is by Clausius and Mossotti's relation. A single permittivity is a mean over directions, and the single index and the reflectance follow from the mean electronic permittivity. The principal indices are listed lowest first, and the birefringence is their spread.", "Tensors have x along a and y in the plane of a and b, and a Born tensor is that of the atom at its site's listed position, with a row for each direction of the field. An element's sites are numbered in the structure's order.", "The listed frequencies are harmonic, at Γ and transverse, with each degenerate set given once. Stability away from Γ wasn't calculated.", "The static permittivity is for a cell that keeps its shape, so it leaves out any part from a piezoelectric strain.", "The remaining notes are on the crystal's structure and ground state.", "The gap in r²SCAN is typically 20 to 30% too narrow, by our tests."], "values": {"static_permittivity": 11.6, "electronic_permittivity": 3.13, "ionic_permittivity": 8.47, "refractive_index": 1.77, "principal_refractive_indices": [1.753, 1.767, 1.791], "birefringence": 0.038, "reflectance_below_the_gap": 0.077, "electronic_polarisability_Å3_per_formula_unit": 15.5, "static_permittivity_tensor": [[11.7, 0, 0], [0, 14.9, 0], [0, 0, 8.2]], "electronic_permittivity_tensor": [[3.07, 0, 0], [0, 3.21, 0], [0, 0, 3.12]], "born_charges_e": [{"site": "Ca", "mean": 2.44, "tensor": [[2.73, 0, -0.12], [0, 2.33, 0], [-0.15, 0, 2.26]]}, {"site": "La", "mean": 3.89, "tensor": [[3.31, 0, 0], [0, 4.48, -0.16], [0, -0.12, 3.89]]}, {"site": "Al1", "mean": 2.66, "tensor": [[2.95, -0.16, 0], [-0.27, 2.62, 0], [0, 0, 2.42]]}, {"site": "Al2", "mean": 2.44, "tensor": [[2.21, 0, -0.16], [0, 2.41, 0], [0.12, 0, 2.71]]}, {"site": "Al3", "mean": 2.47, "tensor": [[2.26, 0, 0], [0, 2.48, 0.09], [0, -0.1, 2.66]]}, {"site": "O1", "mean": -1.95, "tensor": [[-1.56, 0, 0], [0, -2.41, 0], [0, 0, -1.89]]}, {"site": "O2", "mean": -2.06, "tensor": [[-2.05, 0, 0], [0, -1.95, 0], [0, 0, -2.18]]}, {"site": "O3", "mean": -2.06, "tensor": [[-1.99, 0, 0.23], [0, -2.0, 0], [0.22, 0, -2.21]]}, {"site": "O4", "mean": -2.1, "tensor": [[-1.62, 0, 0], [0, -2.45, -0.3], [0, -0.3, -2.23]]}, {"site": "O5", "mean": -1.97, "tensor": [[-2.16, 0.05, -0.39], [0.05, -1.8, 0.28], [-0.37, 0.27, -1.94]]}, {"site": "O6", "mean": -1.9, "tensor": [[-1.87, 0.18, 0.03], [0.19, -2.05, -0.13], [0.12, -0.18, -1.79]]}], "infrared_active_frequencies_cm-1": [82, 87, 119, 133, 135, 166, 166, 169, 180, 190, 204, 210, 212, 220, 224, 238, 250, 264, 268, 278, 285, 287, 305, 305, 332, 332, 347, 355, 371, 384, 414, 424, 430, 477, 491, 505, 584, 599, 604, 614, 617, 650, 671, 688, 758, 760, 760, 777, 785, 786, 805, 828, 837, 851, 902, 926], "permittivity_that_each_adds": [0.01, 0.02, 2.11, 0.69, 0.1, 0.99, 0.07, 0.06, 0.02, 0.01, 0.43, 0.08, 0.3, 0.34, 0.46, 0.03, 0.11, 0.17, 0.01, 0.14, 0.0, 0.04, 0.07, 0.27, 0.0, 0.03, 0.12, 0.04, 0.51, 0.33, 0.0, 0.01, 0.01, 0.0, 0.03, 0.0, 0.04, 0.01, 0.0, 0.04, 0.03, 0.0, 0.0, 0.04, 0.0, 0.0, 0.08, 0.21, 0.14, 0.14, 0.06, 0.03, 0.0, 0.0, 0.0, 0.02], "other_optical_frequencies_cm-1": [68, 75, 195, 215, 220, 255, 298, 386, 395, 560, 645, 792, 852], "highest_polar_longitudinal_frequency_cm-1": 947}, "structure": {"cell": {"a": 10.894, "b": 11.169, "c": 5.151}, "sites": [["Ca", "4d", 0.1588, 0, 0], ["La", "4e", 0, 0.3353, 0.0237], ["Al", "4c", 0.25, 0.25, 0.5251], ["Al", "4d", 0.3523, 0, 0.5559], ["Al", "4e", 0, 0.1396, 0.4767], ["O", "2a", 0, 0, 0.3288], ["O", "2b", 0, 0.5, 0.6917], ["O", "4d", 0.3586, 0, 0.2191], ["O", "4e", 0, 0.1406, 0.813], ["O", "8f", 0.1238, 0.2151, 0.3284], ["O", "8f", 0.2126, 0.3755, 0.7154]], "relaxed_in": "r²SCAN", "starting_structure": "a calculated one from the Alexandria database"}, "ground_state": {"method": "r²SCAN", "program": "dft", "energy_above_hull_meV_per_atom": 13, "magnetic_order": "none"}, "notes_on_the_results": {"notes": ["Of the 8.47 that the ions add to the mean permittivity, 2.11 comes from the vibration at 119 cm⁻¹ (kinetic energy 35% O, 31% La, 20% Ca and 14% Al), 0.99 from that at 166 cm⁻¹ (48% Ca, 32% O and 19% Al) and 0.69 from that at 133 cm⁻¹ (52% La, 27% O and 18% Al). The polar vibrations' mean frequency, weighted by what each adds and taken over inverse squares, is 171 cm⁻¹.", "The lowest optical vibration's kinetic energy is 64% Ca and 33% O, and the highest one's 76% O and 24% Al."]}, "run_times": {"this_property": ["r²SCAN DFPT Γ-point phonons, permittivity and Born charges with their ground state (24 atoms, 32 k-points, further k-points of its own for the field's response): 1.9 min on 16 vCPUs (Intel Xeon)."]}}